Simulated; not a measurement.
{"formula": "Hf6P2S", "space_group": "C2/m", "property": "Bader charges", "method": {"name": "r²SCAN, with Bader's analysis of the density", "program": "our DFT code", "known_error": "In our tests on over 100 crystals, our DFT code's and VASP's mean charges of an element differed by 0.01 e in the median, and by about 0.3 e at most, in perchlorates, where our DFT code's match a calculation with all the electrons."}, "notes": ["Sites are numbered by element in the order of the structure's list, and are given only where an element's atoms differ by 0.05 e or more.", "A Bader charge is not an oxidation state: in a salt it's usually smaller, and in an alloy it also counts how the atoms share the space.", "Our own script averages the atoms' charges, and gives any maximum of the density on a bond between two like atoms of a non-metal or metalloid to those atoms.", "Electrons between the atoms, as in an electride, count as an atom's unless the density has a maximum there.", "The values leave out spin–orbit coupling."], "structure": {"cell": {"a": 11.465, "b": 3.488, "c": 8.332, "beta": 91.24}, "sites": [["Hf", "4i", 0.0626, 0, 0.7176], ["Hf", "4i", 0.349, 0, 0.9397], ["Hf", "4i", 0.3539, 0, 0.5649], ["P", "4i", 0.2632, 0, 0.2534], ["S", "2a", 0, 0, 0]], "relaxed_in": "r²SCAN", "starting_structure": "a calculated one from the Alexandria database"}, "values": {"mean_charges_e": {"Hf": 0.94, "P": -1.98, "S": -1.69}, "charges_of_unlike_sites_e": {"Hf1": 0.94, "Hf2": 1.25, "Hf3": 0.63}, "mean_basin_volumes_Å3": {"Hf": 17.4, "P": 21.5, "S": 19.2}}, "ground_state": {"method": "r²SCAN", "program": "our DFT code", "energy_above_hull_meV_per_atom": 72, "magnetic_order": "none"}, "run_times": {"this_property": ["Our DFT code, r²SCAN single point with Bader charges (9 atoms, 576 k-points): 21 s on 16 vCPUs (Intel Xeon)."]}}